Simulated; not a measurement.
{"formula": "LaTa2Ru3", "space_group": "P4/mmm", "property": "Mössbauer parameters", "of": {"nucleus": "99Ru"}, "method": {"name": "r²SCAN", "program": "dft", "known_error": "In our tests its isomer shifts missed 11 measured ones by 0.06 mm/s on average, of a range of 1.9."}, "notes": ["The parameters are for atoms at rest. Velocities are for the γ ray of 89.4 keV. The coupling is eQVzz, for the excited level's tabulated quadrupole moment Q of +231 mb (Stone, IAEA, INDC(NDS)-0833, 2021). A site's number counts its element's sites in the structure's order.", "The isomer shift is against Ru metal, from the density at the nucleus by a straight line that is fitted to the measured shifts of 11 sites. Four of those are complex ions, which we calculated in salts of our own choice. We haven't compared this nucleus's calculated couplings with measured ones.", "Spin–orbit coupling is left out, which can move the gradients at and beside Ta. In our tests it moved some heavy elements' by next to nothing, and Bi's in Bi₂Se₃ by over half."], "structure": {"cell": {"a": 3.158, "c": 10.787}, "sites": [["La", "1a", 0, 0, 0], ["Ta", "2g", 0, 0, 0.3457], ["Ru", "1d", 0.5, 0.5, 0.5], ["Ru", "2h", 0.5, 0.5, 0.2198]], "relaxed_in": "r²SCAN", "starting_structure": "a guess, made by putting other elements into another crystal's structure, and relaxing or resizing it with learned potentials"}, "values": {"sites": {"Ru1": {"isomer_shift_mm_per_s": -0.07, "quadrupole_coupling_mm_per_s": -0.3, "Vzz_1e21_V_per_m2": -3.88, "asymmetry": 0, "Vzz_axis": "along c (towards a neighbouring Ru)"}, "Ru2": {"isomer_shift_mm_per_s": 0.0, "quadrupole_coupling_mm_per_s": -0.21, "Vzz_1e21_V_per_m2": -2.76, "asymmetry": 0, "Vzz_axis": "along c"}}, "mean_isomer_shift_mm_per_s": -0.02}, "ground_state": {"method": "r²SCAN", "program": "dft", "energy_above_hull_meV_per_atom": 13, "magnetic_order": "none"}, "notes_on_the_results": {"notes": ["At Ru2, a coarser mesh of k-points changes the quadrupole coupling by 0.02 mm/s.", "By Löwdin's projections, Ru1's d orbitals hold 7.35 electrons, and dxy + dx²−y² − (dxz + dyz)/2 − dz² is 0.00, with z along the axis of Vzz; Ru2's d orbitals hold 7.35 electrons, and dxy + dx²−y² − (dxz + dyz)/2 − dz² is −0.08, with z along the axis of Vzz. These counts move charge from anions to cations, so they compare only between sites with like neighbours, and to about 0.03 electron. A positive imbalance makes Vzz more positive, but uneven p orbitals, which aren't counted, often outweigh it."]}, "run_times": {"this_property": ["r²SCAN single point with electric field gradients (6 atoms, 3,610 k-points): 12 s on 16 vCPUs (AMD EPYC).", "r²SCAN single point with electric field gradients (6 atoms, 1,600 k-points): 25 s on 4 vCPUs (AMD EPYC).", "r²SCAN single point (6 atoms, 768 k-points): 15 s on 4 vCPUs (AMD EPYC).", "Together these used 5.9 vCPU-minutes."]}}